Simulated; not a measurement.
{"formula": "GdAg2", "space_group": "I4/mmm", "property": "relaxed structure and ground state", "method": {"name": "PBE+D3", "program": "dft", "in_general": "The crystal is relaxed with density functional theory in a plane-wave PAW code, using PBE+D3, with spin. That is PBE, a GGA functional, with the D3(BJ) correction for dispersion forces. DFT starts from a learned potential's guess (PET-MAD or PET-OMat) where that lies near the starting structure, and from the starting structure too where the guess goes far. A few collinear magnetic orders are tried wherever a moment survives, and the relaxation keeps the starting symmetry unless such an order lowers it. All this is at 0 K, for perfectly ordered crystals, without zero-point energy, spin–orbit coupling or a Hubbard U."}, "structure": {"cell": {"a": 3.701, "c": 9.281}, "sites": [["Gd", "2a", 0, 0, 0], ["Ag", "4e", 0, 0, 0.3275]], "relaxed_in": "PBE+D3", "starting_structure": "a measured one from the Crystallography Open Database", "before_relaxation": {"space_group": "I4/mmm", "cell": {"a": 3.743, "c": 9.352}, "sites": [["Gd", "2a", 0, 0, 0], ["Ag", "4e", 0, 0, 0.327]]}}, "values": {"volume_Å3_per_atom": 21.19, "density_g_per_cm3": 9.74, "formation_energy_eV_per_atom": -0.289, "band_gap_eV": 0.0, "magnetic_order": "antiferromagnetic", "net_spin_moment_μB_per_formula_unit": 0.0, "largest_atomic_spin_moment_μB": 7.0}, "measured": ["Measured at an unlisted temperature: a = 3.743 Å and c = 9.352 Å (Gignoux et al., Journal of Magnetism and Magnetic Materials, 1991; COD 1509804). The relaxed volume is 3.0% smaller. In the measured cell, the relaxed fractional coordinates put every atom within 0.01 Å of its measured place."], "notes_on_the_results": {"notes": ["Relaxed GdAg₂: space group I4/mmm, 3 atoms in the primitive cell, 21.19 Å³ per atom, 9.74 g/cm³", "Neighbours: Gd has 10 Ag (2 at 3.04 and 8 at 3.07 Å) and 4 Gd at 3.70 Å. Ag has 5 Ag (4 at 2.99 and 1 at 3.20 Å) and 5 Gd (1 at 3.04 and 4 at 3.07 Å).", "Formation energy: −0.289 eV per atom, from hcp Gd (space group P6_3/mmc, antiferromagnetic in PBE+D3, unlike the real metal) and fcc Ag (space group Fm-3m).", "Magnetism: antiferromagnetic, with no net moment. Spins are opposed in all of the Gd–Gd pairs at 3.70 Å and in none at 5.23 Å. The spins form alternating (110) layers, 2.6 Å apart. The moments within atomic spheres, whose radii are about 0.4 of each atom's shortest bond and so grow with it, are Gd ±7.00 μB.", "This is the lowest state found from five collinear starts. On the structure relaxed from parallel spins, rougher runs with fewer k-points give the states these energies in meV per Gd, by the share of Gd–Gd pairs that are opposed: this order (all at 3.70 Å and half at 5.34 Å), −10.8; half at 3.70 Å and half at 5.34 Å, −6.3; half at 3.70 Å and 1/4 at 5.34 Å, −5.0; none at 3.70 Å and all at 5.34 Å, −1.9; parallel, 0. With each relaxed and with the full k-points, this state lies 9.3 meV per Gd below parallel spins.", "Band gap (PBE+D3): none, so it is a metal. The density of states at the Fermi level, averaged over about 0.1 eV, is 0.47 per eV per atom."]}, "run_times": {"this_calculation": ["PBE+D3 single point, 7 runs (spin-polarised): from 3 s (3 atoms, 147 k-points) to 13 s (12 atoms, 128 k-points, light settings) on 4 vCPUs (AMD EPYC), summing to 43 s.", "PBE+D3 single point (6 atoms, 1,944 k-points, spin-polarised): 8 s on 16 vCPUs (AMD EPYC).", "PBE+D3 relaxation (3 atoms, 576 k-points, spin-polarised, 6 steps): 7 s on 4 vCPUs (AMD EPYC).", "PBE+D3 relaxation, 2 runs (spin-polarised, 4 steps): 10 s (3 atoms, 3,888 k-points) and 70 s (6 atoms, 1,944 k-points) on 16 vCPUs.", "PBE+D3 single point with band energies (6 atoms, 1,944 k-points, bands at 268 k-points, spin-polarised): 15 s on 16 vCPUs (AMD EPYC).", "s-dftd3, D3 dispersion energies at several volumes (3 atoms): 1 s on 4 vCPUs (Intel Xeon).", "Together these used 31 vCPU-minutes."]}}